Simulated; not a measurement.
{"formula": "CsTlZnF6", "space_group": "Imma", "property": "relaxed structure and formation energy", "method": {"name": "r²SCAN", "program": "our DFT code", "known_error": "On oxides and halides in our tests, it missed measured formation enthalpies by 0.07 eV per atom and volumes by 1% on average. Its competing phases and elements may have used any of our builds. Put on one zero, their energies agreed within 0.13 meV per atom in nine of ten, but about one magnetic run in fifty ended in another state."}, "notes": ["A learned potential took the relaxation's first steps, and DFT finished it. No distortion of lower symmetry was looked for, except any that an order of spins or orbitals brings, so the crystal may be unstable against one.", "The values with spin–orbit coupling rest on a further run, with no atom moved. All the others leave it out. In our tests on six compounds, our DFT code and VASP differed by 0.01 eV per atom on average in the coupling's effect on the formation energy.", "The hull is built from a list of measured and predicted phases of these elements, in the same method. Most of those were relaxed by a learned potential and then loosely by DFT, which in a few left the potential's cell as it was.", "Without spin–orbit coupling, which lowers free atoms of Tl, Pb, Bi and Po, the cohesive energy is too high.", "A label such as F1 counts that element's sites, in the structure's order.", "The formation energy is relative to bcc Cs, hcp Tl, hcp Zn and F₂ molecules.", "Our list of phases has no other structure of this formula, so none was compared.", "The gap of a halide in r²SCAN is typically 25 to 35% too narrow, by our tests."], "structure": {"cell": {"a": 7.533, "b": 7.953, "c": 10.785}, "sites": [["Cs", "4e", 0, 0.25, 0.5855], ["Tl", "4a", 0, 0, 0], ["Zn", "4c", 0.25, 0.25, 0.25], ["F", "4e", 0, 0.25, 0.2941], ["F", "4e", 0, 0.25, 0.9069], ["F", "16j", 0.2181, 0.0667, 0.1183]], "relaxed_in": "r²SCAN", "before_relaxation": {"source": "a calculated one from the Alexandria database", "space_group": "Imma", "cell": {"a": 7.641, "b": 8.092, "c": 10.99}, "sites": [["Cs", "4e", 0, 0.25, 0.5905], ["Tl", "4a", 0, 0, 0], ["Zn", "4c", 0.25, 0.25, 0.25], ["F", "4e", 0, 0.25, 0.298], ["F", "4e", 0, 0.25, 0.9076], ["F", "16j", 0.2171, 0.0652, 0.1189]]}}, "values": {"formation_energy_eV_per_atom": -2.465, "energy_above_hull_meV_per_atom": 4, "cohesive_energy_eV_per_atom": 3.52, "band_gap_eV": 2.1, "gap_is_direct": true, "least_direct_gap_eV": 2.1, "density_g_per_cm3": 5.31, "volume_Å3_per_atom": 17.95, "magnetic_order": "none", "formation_energy_with_spin_orbit_eV_per_atom": -2.451, "band_gap_with_spin_orbit_eV": 2.11, "least_direct_gap_with_spin_orbit_eV": 2.11, "dimensions_of_bonding": 3, "is_polar": false, "nearest_neighbours_Å": {"Zn–F": 1.94, "Tl–F": 2.15, "Cs–F": 3.14}, "neighbours": {"Cs": "12 F at 3.14 to 3.77 Å [2 more F at 4.18 Å]", "Tl": "6 F (4 at 2.15 and 2 at 2.23 Å) [TlF₆ octahedron, angles 80 to 100°]", "Zn": "6 F (2 at 1.94 and 4 at 2.05 Å) [ZnF₆ octahedron, angles 87 to 93°]", "F1": "2 Zn at 1.94 Å (152° apart) and 1 Cs at 3.14 Å", "F2": "2 Tl at 2.23 Å (126° apart) and 3 Cs (1 at 3.47 and 2 at 3.77 Å)", "F3": "1 Zn at 2.05 Å, 1 Tl at 2.15 Å (Zn–F–Tl 133°) and 2 Cs at 3.31 and 3.39 Å"}, "shortest_distances_of_other_pairs_Å": {"Zn–Zn": 3.77, "Tl–Zn": 3.84, "Tl–Tl": 3.98}, "lowest_mixture_of_other_formulas": [{"formula": "CsTlF4", "space_group": "Pbcm", "share_of_atoms": 0.667, "formation_energy_eV_per_atom": -2.408, "structure_is_from": "the Materials Project"}, {"formula": "ZnF2", "space_group": "P4_2/mnm", "share_of_atoms": 0.333, "formation_energy_eV_per_atom": -2.591, "structure_is_from": "the Materials Project"}], "energy_above_that_mixture_meV_per_atom": 4}, "notes_on_the_results": {"notes": ["Through its 6 F, Tl shares corners with 2 Tl (Tl–F–Tl 126°) and 4 Zn. Through its 6 F, Zn shares corners with 4 Tl and 2 Zn (Zn–F–Zn 152°). That count leaves out Cs.", "No moments survive from a start with parallel spins.", "The band gap is direct, at Γ."]}, "run_times": {"relaxation_and_ground_state": ["The learned potential PET-MAD, first guess at the structure, which DFT may not use (18 atoms): 17 s on 4 vCPUs (AMD EPYC).", "Our DFT code, r²SCAN single point, 3 runs (18 atoms): from 8 s (3×3×3 k-mesh) to 16 s (5×5×5 k-mesh) on 4 vCPUs (AMD EPYC), summing to 36 s.", "Our DFT code, r²SCAN relaxation (18 atoms, 3×3×3 k-mesh, 5 steps): 16 s on 4 vCPUs (AMD EPYC).", "Our DFT code, r²SCAN single point with band energies (18 atoms, 3×3×3 k-mesh, bands at 54 k-points): 7 s on 16 vCPUs (AMD EPYC).", "Our DFT code, r²SCAN single point with band energies (18 atoms, 3×3×3 k-mesh, bands at 10 k-points): 11 s on 4 vCPUs (AMD EPYC).", "Our DFT code, r²SCAN+SOC single point with band energies (18 atoms, 3×3×3 k-mesh, bands at 10 k-points): 9 s on 16 vCPUs (AMD EPYC).", "Together these used 9.6 vCPU-minutes."]}}